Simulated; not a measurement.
{"property": "binding energies and charge levels of a defect pair", "host": "α-Al₂O₃", "formula": "Al2O3", "space_group": "R-3c", "defect": "N on a site of O next to N on a site of O", "symbol": "N_O–N_O", "method": "The defects' values and the gaps are calculated by DFT, and not measured. The main ones are the hybrid HSE06's, with PBE0's and r²SCAN's beside them where those were obtained. The program is the DFT code, a plane-wave PAW code, at 420 eV, with one mean-value k-point in each supercell. In every functional the cell is held at r²SCAN's lattice, and the host's sites and the distances between them are r²SCAN's. At each charge r²SCAN relaxed many starts in the small cell (sites, bonds made or broken, spins and random moves), and the best of those in the main cell. HSE06 then relaxed the best few at the charges that might be stable, with further starts where a carrier might settle on one atom. PBE0, whose gap is wider, relaxed HSE06's lowest states again. Charged cells have Kumagai and Oba's correction (Phys. Rev. B 89, 195205), by our own code, with the static permittivity. Band edges are the perfect crystal's in the same functional, a hybrid's from a coarse mesh plus r²SCAN's change to a fine one, and they aren't shifted to the measured gap. As a check of the size, r²SCAN's lowest structures were relaxed again in the large cell. There is no spin–orbit coupling, dispersion term or vibrational energy. Each run's spin is collinear and fixed. Open shells with no net spin were tried only on dangling bonds in a covalent crystal, or where some moments had turned over by themselves. Holes on separate anions were mostly tried only with parallel spins, so their net spin is undecided.", "known_error": "Against 60 measured levels of pairs, most of them in Si and none a deep one in an oxide, this method's HSE06 missed by 0.09 eV on average and by at most 0.42, so close levels or spins may be in the wrong order, and 14 of the 60 came out metastable or at or beyond a band's edge. Against 18 measured binding energies HSE06 missed by 0.21 eV on average and by at most 0.74, nearly always binding too strongly. Other functionals' values weren't checked against measurements. Levels in wide-gap oxides and nitrides are probably less sure, since they move with the share of exact exchange. The large cell moved about 95% of r²SCAN's levels and bindings by 0.09 eV or less, though it tends to move a layered host's further. Searching 61 defects again, with three times the random moves, found a lower state in HSE06 for 5 of them, by 0.2 to 0.5 eV, and at 7 of 183 stable charges.", "definitions": "The two parts are nearest neighbours of their kinds of site, and an interstitial lies beside its partner or on an atom beside it. A binding energy is the separate parts' energy less the pair's, so it's positive where they attract. At a fixed charge the parts share it in the cheapest way that their counted states allow, which may leave a hole (h⁺) or an electron (e⁻) to the crystal. At a given Fermi level each has its own stable charge, and electrons come and go at that level. A neutral defect is the lowest of its neutral state and its charged ones with their carriers given to the crystal, at the band's edge or self-trapped. Each charge has the lowest sites, shape and spin that were found for it, so a level may join states on unlike sites. Levels are thermodynamic. Stable charges, structures and unlabelled values are HSE06's. A level at or just beyond an edge is of a localised state, and may lie inside the real gap, above all where HSE06's is too narrow. Another functional's values are for the same charges, from its own valence band, and may lie outside its own gap. They're left out where no such state was obtained in it, or its lowest isn't counted. A state isn't counted if a carrier has over 30% of its weight spread on the far half of the atoms, so shallow, hydrogen-like levels are missing, and such a donor or acceptor shows as charged across the gap. Nor is one in which the host breaks down at an extreme charge, by joining its anions with more holes than the parts bring or by further atoms leaving their sites, though most that have a milder charge's shape do count, as do most pairs with v_O at +2. Such states weren't searched in full. A state's energy is its cell's less the perfect cell's, with its electrons exchanged at the valence band's top and no reservoir for its atoms. Its nearest atoms are in Å from its middle. An atom's moment is the spin in its share of the cell, which can be a neighbour's dangling bond's. A small v is a vacancy.", "notes_with_values_in_HSE06_unless_they_name_another_method": ["Some of these results are doubtful; see the notes after them."], "band_gap_eV": {"HSE06": 8.11, "PBE0": 8.86, "r2SCAN": 7.14}, "binding_energies": {"at_fixed_charge": [{"reaction": "N_O(+2) + N_O(+2) → N_O–N_O(+4)", "doubt": "Undecided, since in HSE06 it would move by +1.4 eV with the rearranged states that aren't counted.", "binding_eV": {"HSE06": 2.26, "PBE0": 2.23, "r2SCAN": 2.3, "r2SCAN_in_the_large_cell": 2.37}}, {"reaction": "N_O(+1) + N_O(+2) → N_O–N_O(+3)", "doubt": "Undecided, since in HSE06 it would move by +0.6 eV with the rearranged states that aren't counted.", "binding_eV": {"HSE06": 2.71, "PBE0": 2.71}}, {"reaction": "N_O(+1) + N_O(+1) → N_O–N_O(+2)", "binding_eV": {"HSE06": 2.88, "PBE0": 2.88, "r2SCAN": 2.51, "r2SCAN_in_the_large_cell": 2.53}}, {"reaction": "N_O(0) + N_O(+1) → N_O–N_O(+1)", "binding_eV": {"HSE06": 2.04, "PBE0": 2.04, "r2SCAN": 1.73, "r2SCAN_in_the_large_cell": 1.73}}, {"reaction": "N_O(0) + N_O(0) → N_O–N_O(0)", "binding_eV": {"HSE06": 0.98, "PBE0": 0.97, "r2SCAN": 0.74, "r2SCAN_in_the_large_cell": 0.74}}, {"reaction": "N_O(-1) + N_O(0) → N_O–N_O(-1)", "binding_eV": {"HSE06": 0.32, "PBE0": 0.31, "r2SCAN": 0.38, "r2SCAN_in_the_large_cell": 0.38}}, {"reaction": "N_O(-1) + N_O(-1) → N_O–N_O(-2)", "binding_eV": {"HSE06": -0.45, "PBE0": -0.45, "r2SCAN": -0.45, "r2SCAN_in_the_large_cell": -0.44}}], "by_fermi_level_in_HSE06": [{"fermi_level": "the valence band's top", "reaction": "N_O(+4) + N_O(+4) + 4 e⁻ → N_O–N_O(+4)", "doubt": "Undecided, since in HSE06 it would move by +0.9 eV with the rearranged states that aren't counted.", "binding_eV": {"HSE06": -0.04}}, {"fermi_level": "mid-gap", "reaction": "N_O(-1) + N_O(-1) → N_O–N_O(-2)", "binding_eV": {"HSE06": -0.45}}, {"fermi_level": "the conduction band's bottom", "reaction": "N_O(-1) + N_O(-1) → N_O–N_O(-2)", "binding_eV": {"HSE06": -0.45}}], "between_neutral_defects_in_HSE06": {"binding_eV": {"HSE06": 0.98}, "with_their_carriers_in_the_crystal": []}, "further_apart_in_r2SCAN": {"charge": -2, "about": "Some pairings beyond nearest neighbours, on the nearest pair's kinds of site, each relaxed once at its spin, with no search. A negative energy means that it's bound more strongly.", "pairings": [{"sites_apart_Å": 3.79, "energy_above_the_nearest_pair_eV": {"r2SCAN": -0.07}}, {"sites_apart_Å": 3.96, "energy_above_the_nearest_pair_eV": {"r2SCAN": -0.17}}, {"sites_apart_Å": 4.34, "energy_above_the_nearest_pair_eV": {"r2SCAN": -0.11}}]}}, "stable_charges_in_HSE06": [4, 3, 2, 1, 0, -1, -2], "charge_transition_levels": [{"transition": "(+4/+3)", "above_valence_band_eV": {"HSE06": 0.65, "PBE0": 1.01}, "below_conduction_band_in_HSE06_eV": 7.45}, {"transition": "(+3/+2)", "above_valence_band_eV": {"HSE06": 0.94, "PBE0": 1.33}, "below_conduction_band_in_HSE06_eV": 7.16}, {"transition": "(+2/+1)", "above_valence_band_eV": {"HSE06": 2.1, "PBE0": 2.49, "r2SCAN": 1.32, "r2SCAN_in_the_large_cell": 1.34}, "below_conduction_band_in_HSE06_eV": 6.0}, {"transition": "(+1/0)", "above_valence_band_eV": {"HSE06": 2.34, "PBE0": 2.72, "r2SCAN": 1.52, "r2SCAN_in_the_large_cell": 1.53}, "below_conduction_band_in_HSE06_eV": 5.77}, {"transition": "(0/-1)", "above_valence_band_eV": {"HSE06": 3.59, "PBE0": 3.98, "r2SCAN": 2.59, "r2SCAN_in_the_large_cell": 2.58}, "below_conduction_band_in_HSE06_eV": 4.51}, {"transition": "(-1/-2)", "above_valence_band_eV": {"HSE06": 3.7, "PBE0": 4.08, "r2SCAN": 3.07, "r2SCAN_in_the_large_cell": 3.05}, "below_conduction_band_in_HSE06_eV": 4.4}], "parts_alone": {"N_O": {"stable_charges_in_HSE06": [4, 3, 2, 1, 0, -1], "charge_transition_levels": [{"transition": "(+4/+3)", "above_valence_band_eV": {"HSE06": 0.18, "PBE0": 0.57, "r2SCAN": -0.63, "r2SCAN_in_the_large_cell": -0.61}, "below_conduction_band_in_HSE06_eV": 7.92}, {"transition": "(+3/+2)", "above_valence_band_eV": {"HSE06": 0.97, "PBE0": 1.35, "r2SCAN": -0.07, "r2SCAN_in_the_large_cell": -0.07}, "below_conduction_band_in_HSE06_eV": 7.14}, {"transition": "(+2/+1)", "above_valence_band_eV": {"HSE06": 1.11, "PBE0": 1.5, "r2SCAN": 0.1, "r2SCAN_in_the_large_cell": 0.1}, "below_conduction_band_in_HSE06_eV": 7.0}, {"transition": "(+1/0)", "above_valence_band_eV": {"HSE06": 1.27, "PBE0": 1.65, "r2SCAN": 0.53, "r2SCAN_in_the_large_cell": 0.54}, "below_conduction_band_in_HSE06_eV": 6.84}, {"transition": "(0/-1)", "above_valence_band_eV": {"HSE06": 2.94, "PBE0": 3.32, "r2SCAN": 2.23, "r2SCAN_in_the_large_cell": 2.23}, "below_conduction_band_in_HSE06_eV": 5.17}]}}, "states": [{"method": "HSE06", "charge": 6, "stable_for_fermi_levels_eV": null, "net_spin_μB": 0, "structure": "One N lies between the sites, with 1 N at 1.22 Å and 2 O at 1.28 to 1.29 Å. One N lies 0.71 Å from a 4-fold site of O, with 1 N at 1.22 Å, 2 Al at 1.93 to 2.05 Å and 2 O at 2.17 to 2.20 Å. A 4-fold site of O is empty, 2.07 Å from the N and 2.29 Å from the N. Those two atoms are 1.22 Å apart. Of the host's other atoms, these have drawn together: Al–Al from 3.50 to 2.87 Å, Al–Al from 3.22 to 2.62 Å and Al–O from 3.22 to 2.16 Å. Of the host's other atoms, these have drawn apart: Al–O from 1.97 to 2.66 Å and O–Al from 1.97 to 2.75 Å.", "energy_eV": {"HSE06": 366.849}, "of_which_Kumagai_Oba_correction_eV": 5.936}, {"method": "HSE06", "charge": 4, "stable_for_fermi_levels_eV": [0.0, 0.65], "net_spin_μB": 0, "structure": "One N lies 0.89 Å from a 4-fold site of O, with 1 N at 1.10 Å, 2 Al at 2.03 to 2.10 Å and 4 O at 2.19 to 2.47 Å. One N lies 0.32 Å from a 4-fold site of O, with 1 N at 1.10 Å and 2 Al at 1.92 to 2.35 Å. A 4-fold site of O is empty, 1.75 Å from the N and 2.85 Å from the N. Those two atoms are 1.10 Å apart.", "energy_eV": {"HSE06": 365.996}, "of_which_Kumagai_Oba_correction_eV": 2.728, "nearest_atoms": ["N -0.05 -0.12 -0.18", "N -0.45 -0.67 -1.04", "Al -1.26 -2.13 -1.99", "Al 1.89 -0.70 -0.04", "Al -1.64 1.15 0.34", "Al 1.32 2.52 2.22", "O 0.65 -1.64 1.23", "Al 1.34 -0.57 2.76", "O -0.50 2.09 -0.85", "Al -1.29 0.95 -2.53", "O -2.02 -0.41 1.16", "O 2.11 0.88 -0.83", "O 0.28 -1.90 -3.11", "O -1.90 -0.64 -3.16", "O -0.23 -3.23 -0.95", "O 2.79 -0.38 1.38", "O 1.93 1.04 3.35"], "next_state_found": {"method": "HSE06", "higher_by_eV": {"HSE06": 0.12}, "net_spin_μB": 0, "structure": "One N lies between the sites, with 1 N at 1.10 Å, 2 Al at 1.98 to 2.55 Å and 4 O at 2.15 to 2.50 Å. One N lies 0.40 Å from a 4-fold site of O, with 1 N at 1.10 Å, 4 Al at 2.01 to 2.55 Å and 3 O at 2.38 to 2.61 Å. A 4-fold site of O is empty, 1.70 Å from the N and 2.78 Å from the N. Those two atoms are 1.10 Å apart."}}, {"method": "HSE06", "charge": 3, "stable_for_fermi_levels_eV": [0.65, 0.94], "net_spin_μB": 1, "structure": "One N lies between the sites, with 1 N at 1.17 Å, 3 Al at 1.98 to 2.34 Å and 3 O at 2.35 to 2.51 Å. One N lies 0.67 Å from a 4-fold site of O, with 1 N at 1.17 Å, 3 Al at 2.01 to 2.30 Å and 4 O at 2.41 to 2.60 Å. A 4-fold site of O is empty, 1.07 Å from the N and 2.24 Å from the N. Those two atoms are 1.17 Å apart. Its largest moments, in μB, are 0.48 on N and 0.30 on N.", "energy_eV": {"HSE06": 366.65}, "of_which_Kumagai_Oba_correction_eV": 1.57, "nearest_atoms": ["N 0.02 0.04 0.01", "N -0.50 -0.55 -0.86", "Al 1.47 -1.30 0.05", "Al -1.29 0.58 -2.32", "Al 1.26 1.89 2.27", "Al 1.26 1.86 -0.62", "Al -1.40 0.37 1.85", "Al -1.29 -2.50 -0.35", "O 1.93 0.24 -1.34", "O 2.57 1.70 0.81", "O 0.48 2.92 0.83", "O -1.99 -1.15 0.94", "O -0.43 1.96 -1.39", "O -2.82 0.32 -1.33", "O -0.43 1.62 2.94", "O 0.29 -2.39 0.84"], "next_state_found": {"method": "HSE06", "higher_by_eV": {"HSE06": 0.06}, "net_spin_μB": 1, "structure": "One N lies 0.76 Å from a 4-fold site of O, with 1 N at 1.17 Å, 3 Al at 1.97 to 2.40 Å and 3 O at 2.45 to 2.54 Å. One N lies 0.95 Å from a 4-fold site of O, with 1 N at 1.17 Å, 3 Al at 2.10 to 2.49 Å and 5 O at 2.37 to 2.66 Å. Those two atoms are 1.17 Å apart. Its largest moments, in μB, are 0.48 on N and 0.32 on N."}}, {"method": "HSE06", "charge": 2, "stable_for_fermi_levels_eV": [0.94, 2.1], "net_spin_μB": 2, "structure": "One N lies 0.90 Å from a 4-fold site of O, with 1 N at 1.28 Å, 3 Al at 1.94 to 2.25 Å and 3 O at 2.47 to 2.51 Å. One N lies 0.66 Å from a 4-fold site of O, with 1 N at 1.28 Å, 3 Al at 2.01 to 2.12 Å and 4 O at 2.48 to 2.59 Å. Those two atoms are 1.28 Å apart. Its largest moments, in μB, are 0.80 on N and 0.79 on N.", "energy_eV": {"HSE06": 367.591}, "of_which_Kumagai_Oba_correction_eV": 0.695, "nearest_atoms": ["N 0.19 0.34 0.51", "N -0.19 -0.34 -0.51", "Al 1.60 -0.98 0.32", "Al -1.07 0.77 -1.94", "Al -1.14 0.58 2.05", "Al -1.08 -2.21 -0.04", "Al 1.43 2.03 -0.29", "O -0.25 2.19 -1.07", "O -1.83 -0.94 1.25", "O 2.16 0.48 -1.06", "O 0.49 -2.16 1.16"]}, {"method": "HSE06", "charge": 1, "stable_for_fermi_levels_eV": [2.1, 2.34], "net_spin_μB": 1, "structure": "One N lies 0.62 Å from a 4-fold site of O, with 1 N at 1.42 Å, 3 Al at 1.93 to 2.05 Å and 1 O at 2.50 Å. One N lies 0.78 Å from a 4-fold site of O, with 1 N at 1.42 Å and 3 Al at 1.86 to 2.01 Å. Those two atoms are 1.42 Å apart. Its largest moments, in μB, are 0.55 on N and 0.25 on N.", "energy_eV": {"HSE06": 369.693}, "of_which_Kumagai_Oba_correction_eV": 0.172, "nearest_atoms": ["N 0.20 -0.41 0.54", "N -0.20 0.41 -0.54", "Al 1.61 0.75 -0.40", "Al -1.16 -0.60 1.89", "Al -1.03 -0.71 -1.99", "Al -1.00 2.07 0.26", "Al 1.33 -2.04 0.05", "O 0.66 2.07 1.10", "O -0.10 -2.12 -1.25", "O -2.07 0.80 1.10", "Al 1.34 0.89 2.41"], "next_state_found": {"method": "HSE06", "higher_by_eV": {"HSE06": 0.03}, "net_spin_μB": 1, "structure": "One N lies 0.50 Å from a 4-fold site of O, with 1 N at 1.43 Å, 4 Al at 1.96 to 2.37 Å and 1 O at 2.54 Å. One N lies 0.88 Å from a 4-fold site of O, with 1 N at 1.43 Å, 3 Al at 1.93 to 2.11 Å and 1 O at 2.43 Å. Those two atoms are 1.43 Å apart. Its largest moments, in μB, are 0.57 on N and 0.24 on N."}}, {"method": "HSE06", "charge": 0, "stable_for_fermi_levels_eV": [2.34, 3.59], "net_spin_μB": 0, "structure": "One N lies 0.41 Å from a 4-fold site of O, with 1 N at 1.65 Å and 4 Al at 1.89 to 2.19 Å. One N lies 0.70 Å from a 4-fold site of O, with 1 N at 1.65 Å and 3 Al at 1.82 to 1.96 Å. Those two atoms are 1.65 Å apart.", "energy_eV": {"HSE06": 372.029}, "of_which_Kumagai_Oba_correction_eV": 0, "nearest_atoms": ["N 0.29 -0.41 0.65", "N -0.29 0.41 -0.65", "Al 1.48 0.70 -0.41", "Al -1.20 -0.66 1.79", "Al -1.10 -0.72 -1.96", "Al 1.21 -2.03 0.05", "Al -1.05 2.01 0.20", "Al 1.19 0.79 2.24", "O 0.58 2.09 1.04", "O -2.15 0.74 1.04"], "next_state_found": {"method": "HSE06", "higher_by_eV": {"HSE06": 0.88}, "net_spin_μB": 2, "structure": "One N lies on a 4-fold site of O, with 4 Al at 1.88 to 2.02 Å. One N lies on a 4-fold site of O, with 4 Al at 1.90 to 2.06 Å. Those two atoms are 2.69 Å apart. Its largest moments, in μB, are 0.88 on N and 0.79 on N."}}, {"method": "HSE06", "charge": -1, "stable_for_fermi_levels_eV": [3.59, 3.7], "net_spin_μB": 1, "structure": "One N lies on a 4-fold site of O, with 4 Al at 1.87 to 1.99 Å. One N lies on a 4-fold site of O, with 4 Al at 1.83 to 1.99 Å. Those two atoms are 2.61 Å apart. Its largest moments, in μB, are 0.62 on N and 0.25 on N.", "energy_eV": {"HSE06": 375.623}, "of_which_Kumagai_Oba_correction_eV": 0.174, "nearest_atoms": ["N 0.43 -0.67 1.03", "N -0.43 0.67 -1.03", "Al 1.24 0.58 -0.30", "Al -1.16 -0.78 -1.90", "Al -1.22 -0.78 1.90", "Al 1.18 -2.17 0.18", "Al -1.13 1.92 0.23", "Al 1.15 0.63 2.35", "Al -1.18 1.93 -2.38", "O -0.45 3.26 -1.11", "O 2.69 0.62 1.04", "O 0.49 1.93 1.11", "O -2.67 1.98 -1.10"], "next_state_found": {"method": "HSE06", "higher_by_eV": {"HSE06": 0.21}, "net_spin_μB": 1, "structure": "One N lies on a 4-fold site of O, with 4 Al at 1.84 to 1.98 Å. One N lies on a 4-fold site of O, with 4 Al at 1.84 to 1.99 Å. Those two atoms are 2.42 Å apart. Its largest moments, in μB, are 0.43 on N and 0.42 on N."}}, {"method": "HSE06", "charge": -2, "stable_for_fermi_levels_eV": [3.7, 8.11], "net_spin_μB": 0, "structure": "One N lies on a 4-fold site of O, with 4 Al at 1.81 to 1.89 Å. One N lies on a 4-fold site of O, with 4 Al at 1.82 to 1.88 Å. Those two atoms are 2.95 Å apart.", "energy_eV": {"HSE06": 379.328}, "of_which_Kumagai_Oba_correction_eV": 0.695, "nearest_atoms": ["N -1.22 -0.84 0.00", "N 1.22 0.84 0.00", "Al -2.82 -0.69 -0.80", "Al 1.87 -0.66 -0.80", "Al -0.45 0.65 0.72", "Al 1.86 2.03 1.29", "Al 1.90 2.01 -1.29", "Al -0.49 -2.00 1.29", "Al -0.51 -2.01 -1.29", "O 3.43 2.10 0.00", "O -1.21 -3.39 0.00", "O 1.17 3.40 -0.01", "O 1.03 -2.11 -0.02"], "next_state_found": {"method": "HSE06", "higher_by_eV": {"HSE06": 0.06}, "net_spin_μB": 0, "structure": "One N lies on a 4-fold site of O, with 4 Al at 1.81 to 1.91 Å. One N lies on a 4-fold site of O, with 4 Al at 1.81 to 1.88 Å. Those two atoms are 2.81 Å apart."}}], "search": {"charges_tried": [-4, -3, -2, -1, 0, 1, 2, 3, 4, 5, 6], "r2SCAN_relaxations_in_the_small_cell": 614, "r2SCAN_relaxations_in_the_main_cell": 68, "HSE06_relaxations": 35}, "host_crystal": {"lattice": "relaxed in r²SCAN", "primitive_cell_Å": ["-4.7587 0.0000 0.0000", "2.3794 -4.1212 0.0000", "-2.3794 1.3737 4.3315"], "atoms_Å": ["Al -4.7587 0.0000 1.9243", "Al 0.0000 -2.7474 2.4072", "Al -2.3794 -1.3737 0.2415", "Al -2.3794 -1.3737 4.0901", "O -3.3008 0.0000 3.2487", "O -1.4579 -2.7474 1.0829", "O -3.1083 -2.8586 3.2487", "O -1.6504 0.1112 1.0829", "O -0.7289 -1.2626 3.2487", "O -4.0298 -1.4849 1.0829"], "static_permittivity_in_r2SCAN_xx_yy_zz": [9.3, 9.3, 11.3], "supercells": {"small": {"atoms": 80, "nearest_image_Å": 9.5}, "main": {"atoms": 190, "nearest_image_Å": 12.7, "matrix": [[-2, -3, -1], [0, 2, -1], [3, 0, -1]], "k_point": [0.23, -0.23, -0.25]}, "large": {"atoms": 380, "nearest_image_Å": 16.1}}}, "notes_on_the_results": {"notes_with_values_in_HSE06_unless_they_name_another_method": ["N_O–N_O(+4) has a charge correction of 2.7 eV, so its energy is less sure.", "N_O–N_O(+3) has a state in which atoms of the host have joined or left their sites, which isn't counted, whether the host or a guest holds the further holes. It would lie under the less positive charges for a Fermi level below 1.52 eV. The state that is given lies 0.58 eV above it.", "N_O–N_O(+4) has a state in which atoms of the host have joined or left their sites, which isn't counted, whether the host or a guest holds the further holes. It would lie under the less positive charges for a Fermi level below 1.52 eV. The state that is given lies 1.44 eV above it.", "N_O(+4) has a charge correction of 2.7 eV, so its energy is less sure.", "N_O(+1) has another spin within 0.1 eV, so its spin is undecided.", "N_O(+5) has a state in which atoms of the host have joined or left their sites, which isn't counted, whether the host or a guest holds the further holes. It would lie under the less positive charges for a Fermi level below 0.24 eV."]}, "run_times": ["search of many r²SCAN relaxations, four at a time, in the small cell, 12 runs (80 atoms): 345 to 1,180 s each on 16 vCPUs (AMD EPYC).", "r²SCAN relaxation, in the main cell, 73 runs: 32 to 265 s each on 8 vCPUs (AMD EPYC, Intel Xeon).", "HSE06 band edges, in the primitive cell (10 atoms): 9 s on 32 vCPUs (AMD EPYC).", "r²SCAN band edges, in the primitive cell, 2 runs (10 atoms): 8 to 29 s each on 32 vCPUs (AMD EPYC).", "HSE06 relaxation, in the main cell, 36 runs: 5 to 15 s each on one H100.", "r²SCAN relaxation, in the large cell: 32 s on 32 vCPUs (AMD EPYC).", "r²SCAN relaxation, in the large cell, 7 runs: 5 to 10 s each on one H100.", "PBE0 relaxation, in the main cell, 8 runs: 5 to 8 s each on one H100.", "PBE0 band edges, in the primitive cell (10 atoms): 10 s on 32 vCPUs (AMD EPYC)."]}